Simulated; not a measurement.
{"formula": "Cs4Cu3F10", "space_group": "C2", "property": "electronic permittivity and Born charges", "method": {"name": "HSE06 perturbation theory, with the ions held, on the structure from r²SCAN, in its magnetic order and averaged over that order's domains", "program": "dft", "known_error": "In our tests of HSE06 on 15 magnetic insulators, beside four in which it gave no value or didn't finish, the electronic permittivity was typically 6% from the measured one, and no crystal's mean error was much over 10%, except in two compounds of Eu, whose values were 20 and 51% too high."}, "notes": ["The indices and the reflectance, at normal incidence, hold well below the gap and above the vibrations, and the polarisability is by Clausius and Mossotti's relation. A single permittivity is a mean over directions, and the single index and the reflectance follow from the mean electronic permittivity. The principal indices are listed lowest first, and the birefringence is their spread.", "Tensors have x along a and y in the plane of a and b, and a Born tensor is that of the atom at its site's listed position, with a row for each direction of the field. An element's sites are numbered in the structure's order.", "The structure's stability wasn't tested in HSE06.", "The remaining notes are on the crystal's structure and ground state.", "r²SCAN can choose the wrong magnetic order, or give one to a crystal that really has none."], "caution": "Some of these results are doubtful; see the notes after them.", "values": {"electronic_permittivity": 2.32, "refractive_index": 1.52, "principal_refractive_indices": [1.512, 1.521, 1.539], "birefringence": 0.027, "reflectance_below_the_gap": 0.043, "electronic_polarisability_Å3_per_formula_unit": 22.8, "electronic_permittivity_tensor": [[2.35, 0, 0.03], [0, 2.31, 0], [0.03, 0, 2.3]], "born_charges_e": [{"site": "Cs1", "mean": 1.35, "tensor": [[1.33, -0.03, 0.12], [-0.03, 1.41, -0.06], [0.1, -0.07, 1.32]]}, {"site": "Cs2", "mean": 1.36, "tensor": [[1.38, 0.04, -0.15], [0.04, 1.36, 0.01], [-0.13, 0.02, 1.33]]}, {"site": "Cu1", "mean": 1.97, "tensor": [[2.02, 0, 0.4], [0, 1.98, 0], [0.42, 0, 1.9]]}, {"site": "Cu2", "mean": 2.06, "tensor": [[2.16, -0.03, 0.15], [0, 1.94, -0.11], [0.14, -0.15, 2.09]]}, {"site": "F1", "mean": -1.15, "tensor": [[-1.34, 0, -0.01], [0.02, -0.96, -0.04], [-0.05, -0.04, -1.14]]}, {"site": "F2", "mean": -1.14, "tensor": [[-1.13, 0.18, -0.1], [0.18, -1.18, -0.01], [-0.08, -0.03, -1.11]]}, {"site": "F3", "mean": -1.12, "tensor": [[-1.02, -0.14, -0.17], [-0.17, -1.14, -0.01], [-0.18, 0.03, -1.21]]}, {"site": "F4", "mean": -1.14, "tensor": [[-1.52, 0.01, 0.04], [0.04, -0.97, 0], [0.05, 0, -0.93]]}, {"site": "F5", "mean": -1.2, "tensor": [[-0.86, -0.02, -0.08], [-0.01, -1.44, -0.4], [-0.07, -0.31, -1.3]]}]}, "structure": {"cell": {"a": 14.046, "b": 6.253, "c": 7.945, "beta": 116.68}, "sites": [["Cs", "4c", 0.0363, 0, 0.2893], ["Cs", "4c", 0.1874, 0.5049, 0.7834], ["Cu", "2a", 0, 0.4775, 0], ["Cu", "4c", 0.1956, 0.5057, 0.312], ["F", "4c", 0.0637, 0.4999, 0.3282], ["F", "4c", 0.1059, 0.2668, 0.047], ["F", "4c", 0.1129, 0.6893, 0.0776], ["F", "4c", 0.1815, 0.0107, 0.7247], ["F", "4c", 0.2491, 0.7821, 0.5043]], "relaxed_in": "r²SCAN", "starting_structure": "a measured one from the Crystallography Open Database"}, "ground_state": {"method": "r²SCAN", "program": "dft", "energy_above_hull_meV_per_atom": 3, "magnetic_order": "ferromagnetic", "kind_of_order_is_decided_in_this_method": false}, "notes_on_the_results": {"notes": ["Where the gap without exact exchange is narrow or closed, as it is here, HSE06's electronic permittivity can be far off.", "The remaining notes are on the crystal's structure and ground state.", "The crystal's relaxation began in space group P-1 with 17 atoms in the primitive cell, and didn't keep that symmetry.", "The magnetic order is undecided, since an order that lay near or below parallel spins in rougher runs has no final run on this structure.", "Without a U, the gap in r²SCAN of a compound with moments on an open d shell can be several times too narrow."]}, "run_times": {"this_property": ["HSE06 single point (17 atoms, 36 k-points, spin-polarised): 81 s on 16 vCPUs (AMD EPYC).", "HSE06 DFPT permittivity and Born charges with their ground state (17 atoms, 36 k-points, further k-points of its own for the field's response, spin-polarised): 8.6 min on 32 vCPUs (AMD EPYC).", "Together these used 5.0 vCPU-hours."]}}